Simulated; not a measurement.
{"formula": "RbNa2BO3", "space_group": "Pmmn", "property": "point defect", "of": {"defect": "Be on B's site"}, "method": {"name": "r²SCAN supercell at one k-point, searched from several starting structures in PBEsol, corrected for its size, and set against HSE06's band edges", "program": "VASP 6.6.1, with our DFT code for the band edges and the permittivity, and pydefect 0.10.1 for the correction", "known_error": "Twenty-four acceptors' levels were 0.26 eV from measured ones on average, and mostly too deep, and localised holes were up to 0.8 eV too deep; formation energies were 0.5 eV off for Schottky and Frenkel pairs, nearly all in halides, and a like calculation of neutral oxygen vacancies was 0.8 eV off."}, "notes": ["Charges from +1 to −1 were calculated, in a supercell of 56 atoms whose images lie 10.0 Å apart. There, at one mean-value k-point, away from Γ, VASP relaxed eight defect structures with PBEsol, and then, with r²SCAN, the best at each charge that the defect held. A relaxation stops, often at its first step in the second functional, once it is predicted to gain under 4 meV more in the first or 8 meV in the second, and that gain is counted. One that runs out of steps may have up to 50 meV left. The size correction (after Kumagai and Oba) uses a static permittivity of 6.0 to 7.1 by axis.", "The remaining notes are on the crystal's structure and ground state.", "The gap in r²SCAN is typically 20 to 30% too narrow, by our tests."], "caution": "Some of these results are doubtful; see the notes after them.", "structure": {"origin_choice": 2, "cell": {"a": 5.668, "b": 6.084, "c": 5.526}, "sites": [["Rb", "2a", 0.25, 0.25, 0.1104], ["Na", "4e", 0.25, 0.5187, 0.6343], ["B", "2b", 0.25, 0.75, 0.2133], ["O", "2b", 0.25, 0.75, 0.9639], ["O", "4f", 0.5398, 0.25, 0.655]], "relaxed_in": "r²SCAN", "starting_structure": "a measured one from the Crystallography Open Database"}, "values": {"host_band_gap_eV": 4.85, "stable_charges": [0, -1], "further_charges_may_be_stable": true, "transition_levels": [{"charges": "0/-1", "above_valence_band_eV": 2.22, "below_conduction_band_eV": 2.63, "kind": "hole localised at the defect"}], "formation_energy_with_fermi_level_at_valence_band_top_eV": {"0": -0.04, "-1": 2.18}, "formation_energy_with_fermi_level_in_mid_gap_eV": -0.25, "growth_for_these_energies": {"favours_the_defect": "most", "chemical_potentials_from_elements_at_0_K_eV": {"Be": -4.94, "B": -7.06}, "in_equilibrium_with": ["O₂ gas at 1000 K and 1 bar", "solid Rb₂Na₄Be₂O₅ (structure by analogy)"]}, "unpaired_electrons": {"0": 1, "-1": 0}, "capture_of_a_carrier": {"charge_before": 0, "captures": "electron", "zero_phonon_line_eV": 2.63, "relaxation_energy_eV": 1.21, "mean_phonon_energy_meV": 71, "huang_rhys_factor": 17.1, "classical_barrier_to_nonradiative_capture_eV": 0.42, "emission_peak_if_radiative_eV": 1.42, "emission_width_at_300_K_eV": 0.74}}, "ground_state": {"method": "r²SCAN", "program": "our DFT code", "energy_above_hull_meV_per_atom": 0, "magnetic_order": "none"}, "notes_on_the_results": {"notes": ["Aligned by the mean electrostatic potential, HSE06's valence-band top lies 0.83 eV below r²SCAN's, and its conduction-band bottom 0.16 eV above r²SCAN's, whose gap is 3.86 eV with the supercell's settings. Unless it is said below, a deep level stays put while those edges move, so its depth changes by that edge's shift.", "At the level (0/−1) the hole is localised on a pair of O that were 2.63 Å apart. Its energy is taken from the orbital that it empties, in the distorted cell with that orbital filled, since r²SCAN would spread it out, and moves with the valence-band top from r²SCAN to HSE06. It isn't known whether the defect can turn positive, since no starting structure put a second hole into the first one's distortion.", "At a charge of −1, it has 3 O at 1.54 to 1.56 Å, where B had 3 O at 1.39 Å. At a charge of 0 the defect has the localised hole. It is shared by two O, which close from 2.63 to 2.37 Å and hold 45% of its orbital each.", "At a charge of 0 the defect can capture an electron from the conduction-band bottom, which frees 2.63 eV. The atoms then move, by 2.8 amu^½ Å in mass-weighted distance, and give 1.21 eV to phonons, so the emission peaks at 1.42 eV. Of that relaxation, 0.54 eV is the correction for the cell's size, mostly for the ions' polarisation beyond it. The motion and its forces are only those within the cell. By the forces that set off that motion, the phonons' mean energy is 71 meV, and so the Huang–Rhys factor is 17. That makes the band 0.69 eV wide at half its height in the cold, and 0.74 eV at 300 K. The two states' parabolas cross 0.42 eV up, which is the classical barrier to capture without light. Any error in HSE06's gap passes into these energies. Stiff modes rule the phonons' mean energy, so the Huang–Rhys factor is a lower bound. In our tests in GaN, this method's emission peaks were 0.15 to 0.9 eV too low.", "By this method a hole also traps itself in the perfect crystal, by 0.66 eV, so no more than the rest of its depth binds it to the defect.", "With the Fermi level at the valence-band top, the formation energy is 0.97 eV at a charge of +1. By these runs that charge is never stable, and in a larger cell the defect may not keep it.", "O₂ is taken as no richer than at 1000 K and 1 bar, and all else is at 0 K. With the Fermi level less than 2.67 eV below the conduction-band bottom its energy is below zero, so it would form until it had pushed the Fermi level back. When neutral it costs about nothing, so it mixes freely with the host.", "Only the nearest neighbours are listed, so longer bonds may be left out. HSE06 often makes so wide a gap too narrow, by a few tenths of an eV or, in the widest, by over 2 eV, so levels may lie further from one edge or both than is given, and one just inside the true gap may be missed. The edges' error also passes into the formation energies of charged states, and of those with a shallow or localised carrier."]}, "run_times": {"this_property": ["Our DFT code, r²SCAN single point (14 atoms, 54 k-points): 8 s on 4 vCPUs (AMD EPYC).", "Our DFT code, HSE06 single point (14 atoms, 36 k-points): 22 s on 16 vCPUs (AMD EPYC).", "Our DFT code, r²SCAN single point with band energies (14 atoms, 108 k-points, bands at 4 k-points): 9 s on 4 vCPUs (AMD EPYC).", "Our DFT code, r²SCAN DFPT Γ-point phonons, permittivity and Born charges with their ground state (14 atoms, 54 k-points, further k-points of its own for the field's response): 25 s on 16 vCPUs (AMD EPYC).", "pydefect, finite-size charge corrections, 15 runs: 2 to 3 s each on 4 vCPUs, summing to 32 s.", "Its runs, timed or not, include those on the perfect crystal, and any on an element, but not those behind its hull of competing phases."]}}